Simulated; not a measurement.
{"formula": "LaY2Sb3", "space_group": "P-3m1", "property": "Mössbauer parameters", "of": {"nucleus": "121Sb"}, "method": {"name": "r²SCAN+rVV10", "program": "dft", "known_error": "In our tests its isomer shifts missed 16 measured ones by 0.5 mm/s on average, and its quadrupole couplings missed 83 measured ones of various elements, three of them Sb's, by 10% in the median."}, "notes": ["The parameters are for atoms at rest. Velocities are for the γ ray of 37.13 keV. The coupling is eQVzz, for the ground level's tabulated quadrupole moment Q of −543 mb (Stone, IAEA, INDC(NDS)-0833, 2021). A site's number counts its element's sites in the structure's order.", "The isomer shift is against InSb, from the density at the nucleus by a straight line that is fitted to the measured shifts of 16 sites. In our tests that line put InSb itself at +0.47 mm/s, and not at zero. How well it ranks similar crystals hasn't been tested.", "Spin–orbit coupling is left out, which can move the gradients at and beside Sb. In our tests it moved some heavy elements' by next to nothing, and Bi's in Bi₂Se₃ by over half."], "values": {"sites": {"Sb1": {"isomer_shift_mm_per_s": 1.46, "quadrupole_coupling_mm_per_s": 0.05, "Vzz_1e21_V_per_m2": -0.125, "asymmetry": 0, "Vzz_axis": "along c"}, "Sb2": {"isomer_shift_mm_per_s": 1.24, "quadrupole_coupling_mm_per_s": -0.02, "Vzz_1e21_V_per_m2": 0.052, "asymmetry": 0, "Vzz_axis": "along c"}}, "mean_isomer_shift_mm_per_s": 1.31}, "structure": {"cell": {"a": 4.455, "c": 10.909}, "sites": [["La", "1a", 0, 0, 0], ["Y", "2d", "1/3", "2/3", 0.3393], ["Sb", "1b", 0, 0, 0.5], ["Sb", "2d", "1/3", "2/3", 0.8213]], "relaxed_in": "r²SCAN+rVV10", "starting_structure": "a calculated one from the Open Quantum Materials Database"}, "ground_state": {"method": "r²SCAN+rVV10", "program": "dft", "energy_above_hull_meV_per_atom": 7, "magnetic_order": "none"}, "notes_on_the_results": {"notes": ["By Löwdin's projections, Sb1's valence shell holds 1.54 s and 4.03 p electrons, of which the p orbital along the axis of Vzz holds 1.34 electrons, and the two across it 1.35 each on average; Sb2's valence shell holds 1.54 s and 3.95 p electrons, of which the p orbital along the axis of Vzz holds 1.32 electrons, and the two across it 1.32 each on average. These counts move charge from anions to cations, so they compare only between sites with like neighbours, and to about 0.03 electron. In our tests an imbalance of under 0.2 electron followed the gradient poorly. In a few test crystals an s electron was worth about −19 mm/s of shift, and a p electron +1."]}, "run_times": {"this_property": ["r²SCAN+rVV10 single point with electric field gradients, 2 runs (6 atoms): 8 s (1,125 k-points) and 14 s (1,944 k-points) on 16 vCPUs (AMD EPYC).", "r²SCAN+rVV10 single point (6 atoms, 605 k-points): 20 s on 4 vCPUs (AMD EPYC).", "Together these used 7.2 vCPU-minutes."]}}